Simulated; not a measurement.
{"formula": "Pt2CuZn6", "space_group": "C2/m", "property": "relaxed structure and formation energy", "method": {"name": "r²SCAN", "program": "our DFT code", "known_error": "On alloys and other crystals with few anions or none in our tests, it missed measured formation enthalpies by 0.05 eV per atom and volumes by 1.5% on average. Its competing phases and elements may have used any of our builds. Put on one zero, their energies agreed within 0.13 meV per atom in nine of ten, but about one magnetic run in fifty ended in another state."}, "notes": ["A learned potential took the relaxation's first steps, and DFT finished it. No distortion of lower symmetry was looked for, except any that an order of spins or orbitals brings, so the crystal may be unstable against one.", "The values with spin–orbit coupling rest on a further run, with no atom moved. All the others leave it out. In our tests on six compounds, our DFT code and VASP differed by 0.01 eV per atom on average in the coupling's effect on the formation energy.", "The hull is built from a list of measured and predicted phases of these elements, in the same method. Most of those were relaxed by a learned potential and then loosely by DFT, which in a few left the potential's cell as it was.", "In our tests the cohesive energies of 22 transition metals missed by 0.4 eV per atom on average, and a compound carries its elements' errors in proportion.", "The states at the Fermi level are averaged over about 0.1 eV.", "A label such as Zn1 counts that element's sites, in the structure's order.", "The formation energy is relative to fcc Pt, fcc Cu and hcp Zn.", "Our list of phases has no other structure of this formula, so none was compared."], "structure": {"cell": {"a": 8.587, "b": 3.764, "c": 8.073, "beta": 108.84}, "sites": [["Pt", "4i", 0.3309, 0, 0.7757], ["Cu", "2a", 0, 0, 0], ["Zn", "4i", -0.0004, 0, 0.6738], ["Zn", "4i", 0.3338, 0, 0.4417], ["Zn", "4i", 0.335, 0, 0.1062]], "relaxed_in": "r²SCAN", "before_relaxation": {"source": "a calculated one from the Alexandria database", "space_group": "C2/m", "cell": {"a": 8.659, "b": 3.841, "c": 8.199, "beta": 109.11}, "sites": [["Pt", "4i", 0.3315, 0, 0.7759], ["Cu", "2a", 0, 0, 0], ["Zn", "4i", 0.0004, 0, 0.6753], ["Zn", "4i", 0.333, 0, 0.4419], ["Zn", "4i", 0.3337, 0, 0.1057]]}}, "values": {"formation_energy_eV_per_atom": -0.369, "energy_above_hull_meV_per_atom": 27, "cohesive_energy_eV_per_atom": 3.04, "band_gap_eV": 0.0, "states_at_fermi_level_per_eV_per_atom": 0.26, "unenhanced_sommerfeld_coefficient_mJ_per_K2_per_mol_of_atoms": 0.61, "density_g_per_cm3": 11.38, "volume_Å3_per_atom": 13.72, "magnetic_order": "none", "formation_energy_with_spin_orbit_eV_per_atom": -0.355, "band_gap_with_spin_orbit_eV": 0.0, "states_at_fermi_level_with_spin_orbit_per_eV_per_atom": 0.25, "dimensions_of_bonding": 3, "is_polar": false, "nearest_neighbours_Å": {"Cu–Zn": 2.63, "Pt–Zn": 2.65, "Zn–Zn": 2.65}, "neighbours": {"Pt": "10 Zn at 2.65 to 2.71 Å and 2 Cu at 2.69 Å [cuboctahedron]", "Cu": "8 Zn (2 at 2.63, 4 at 2.66 and 2 at 2.72 Å) and 4 Pt at 2.69 Å [cuboctahedron]", "Zn1": "1 Cu at 2.63 Å, 8 Zn (2 at 2.66, 5 at 2.71 and 1 at 2.81 Å) and 3 Pt (2 at 2.66 and 1 at 2.69 Å) [cuboctahedron]", "Zn2": "3 Pt (2 at 2.65 and 1 at 2.70 Å) and 9 Zn (1 at 2.70 and 8 at 2.71 Å) [cuboctahedron]", "Zn3": "5 Zn (2 at 2.65, 2 at 2.66 and 1 at 2.71 Å), 4 Pt (1 at 2.66 and 3 at 2.71 Å) and 3 Cu (2 at 2.66 and 1 at 2.72 Å) [cuboctahedron]"}, "shortest_distances_of_other_pairs_Å": {"Pt–Pt": 3.76, "Cu–Cu": 3.76}, "lowest_mixture_of_other_formulas": [{"formula": "PtZn3", "space_group": "I4/mmm", "share_of_atoms": 0.778, "formation_energy_eV_per_atom": -0.441, "structure_is_from": "the Materials Project"}, {"formula": "Cu3Zn", "space_group": "Pm-3m", "share_of_atoms": 0.111, "formation_energy_eV_per_atom": -0.076, "structure_is_by_analogy": true}, {"formula": "PtCuZn2", "space_group": "I4/mmm", "share_of_atoms": 0.111, "formation_energy_eV_per_atom": -0.401, "structure_is_from": "Alexandria"}], "energy_above_that_mixture_meV_per_atom": 27}, "notes_on_the_results": {"notes": ["No lower state came from starting with parallel spins."]}, "run_times": {"relaxation_and_ground_state": ["The learned potential PET-MAD, first guess at the structure, which DFT may not use (9 atoms): 12 s on 4 vCPUs (AMD EPYC).", "Our DFT code, r²SCAN single point, 2 runs (9 atoms): 10 s (72 k-points, spin-polarised) and 13 s (288 k-points, light settings) on 4 vCPUs (AMD EPYC).", "Our DFT code, r²SCAN single point, 3 runs (9 atoms): from 6 s (288 k-points, spin-polarised, light settings) to 12 s (735 k-points) on 16 vCPUs (AMD EPYC), summing to 26 s.", "Our DFT code, r²SCAN relaxation, 2 runs (9 atoms): 13 s (300 k-points, 6 steps) and 20 s (735 k-points, 4 steps) on 16 vCPUs (AMD EPYC).", "Our DFT code, r²SCAN single point with band energies (9 atoms, 384 k-points, bands at 482 k-points): 16 s on 16 vCPUs (AMD EPYC).", "Our DFT code, r²SCAN single point with density of states (9 atoms, 144 k-points, 1,152-point k-mesh for the density of states): 10 s on 16 vCPUs (AMD EPYC).", "Our DFT code, r²SCAN+SOC single point with density of states (9 atoms, 144 k-points, 1,152-point k-mesh for the density of states): 32 s on 16 vCPUs (AMD EPYC).", "Together these used 34 vCPU-minutes."]}}